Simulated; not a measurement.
{"formula": "Sc2Pt2Au", "space_group": "P4/mbm", "property": "Bader charges", "method": {"name": "r²SCAN, with Bader's analysis of the density", "program": "our DFT code", "known_error": "In our tests on over 100 crystals, our DFT code's and VASP's mean charges of an element differed by 0.01 e in the median, and by about 0.3 e at most, in perchlorates, where our DFT code's match a calculation with all the electrons."}, "notes": ["A Bader charge is not an oxidation state: in a salt it's usually smaller, and in an alloy it also counts how the atoms share the space.", "Our own script averages the atoms' charges, and gives any maximum of the density on a bond between two like atoms of a non-metal or metalloid to those atoms.", "Electrons between the atoms, as in an electride, count as an atom's unless the density has a maximum there.", "The values leave out spin–orbit coupling."], "structure": {"cell": {"a": 7.401, "c": 3.344}, "sites": [["Sc", "4g", 0.1665, 0.6665, 0], ["Pt", "4h", 0.3663, 0.8663, 0.5], ["Au", "2b", 0, 0, 0.5]], "relaxed_in": "r²SCAN", "starting_structure": "a calculated one from the Alexandria database"}, "values": {"mean_charges_e": {"Sc": 1.71, "Pt": -1.39, "Au": -0.64}, "mean_basin_volumes_Å3": {"Sc": 10.2, "Pt": 23.6, "Au": 24.0}}, "ground_state": {"method": "r²SCAN", "program": "our DFT code", "energy_above_hull_meV_per_atom": 40, "magnetic_order": "none"}, "run_times": {"this_property": ["Our DFT code, r²SCAN single point with Bader charges (10 atoms, 500 k-points): 21 s on 4 vCPUs (AMD EPYC)."]}}